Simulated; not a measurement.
{"what": "the Si 2p and O 1s XPS lines at a defect", "defect": "a vacancy of O", "place": "3.4 Å into the amorphous SiO₂ from interface 2, strained Si₀.₇₅Ge₀.₂₅(110) under SiO₂", "stack": "SiO₂ on strained Si₀.₇₅Ge₀.₂₅(110)", "series": ["XPS lines: the O vacancy in a stack of SiO₂ on strained Si₀.₇₅Ge₀.₂₅(110), by its depth at interface 2, strained Si₀.₇₅Ge₀.₂₅(110) under SiO₂"], "model": "The clean cell has 231 atoms and is 10.9 × 11.5 Å in the plane. It repeats 19 Å of Si₀.₇₅Ge₀.₂₅ and 12 Å of amorphous SiO₂, with no vacuum. In the plane the Si₀.₇₅Ge₀.₂₅ has r²SCAN's lattice constant of Si (a = 5.444 Å). The alloy has its share of Ge in each plane, at random, but its atoms that bond to the film's anions are all Si, and so are those that bear H. Its band edges are those of a 16-atom cell, which in r²SCAN lay within 0.06 eV (about 10% of the gap) of the mean of six random 64-atom ones. The film is one small, fully bonded network of about 2.3 g/cm³, which stands in for the glass. The channel's atoms with one, two and three bonds to O number 10, 1 and 0 at interface 1, and 10, 0 and 0 at interface 2. The cell has the bonds of a model of SiO₂ on Si(110). That is one of 48 networks that were annealed by switching bonds under a model of springs, with six H atoms on chosen sorts of site. The learned potential PET-MAD relaxed the lowest, and r²SCAN chose among eight for a low energy, a clean gap, a small field in the channel and a usual density. The cell was aged until 47 anneals and pushes with PET-MAD proposed nothing that r²SCAN put 0.01 eV lower. r²SCAN then relaxed its atoms and its period. A real interface has many local structures, and this is only one.", "method": "XPS binding energies by ΔSCF in VASP 6.6.1, with plane waves to 420 eV and PAW potentials, in the screened hybrid HSE06, the meta-GGA r²SCAN and the GGA PBEsol, each self-consistent. A binding energy is the total energy with one core electron taken from one atom, less the ground state's, with the atoms held. The valence electrons relax about the hole. The hole is spherical and has no spin, and the other core electrons are frozen, so there are no multiplets, spin–orbit splittings, satellites or widths. The structures were relaxed beforehand in our DFT code's HSE06. The runs have the one k-point (¼, ¼, ¼). The electron leaves the cell, and the hole's periodic images are removed by this study's own solution of Komsa and Pasquarello's model, with the layers' calculated optical permittivities. That leaves a lone hole at its nearest interface, with the thick layer on each side going on for ever, and with any layer of under 8.5 Å between them as it is. No layer has free carriers. The defect has the lowest form that a search found near its site, from starts that were built by rule or proposed by learned potentials. It's named as it was built, and its bonds show what it became. Only a few of the added and near atoms have a hole. Most near ones were picked for a bond to an added atom or for the largest change of their potential in our DFT code, so they aren't typical. Each charge has the spin that a search for lower electronic states found in our DFT code, and keeps it with the hole. Of the charges that stayed at the defect, those given are up to three that HSE06 has lowest as the Fermi level crosses the gap of Si₀.₇₅Ge₀.₂₅, with the one at its top, and the neutral one of a bare O vacancy. None under −4 was tried, and those over +4 only for some impurities and added protons. The defect's own images are removed by that model too, with static permittivities, and its cell is lined up with the clean stack at the far atoms. The PAW files are Ge_d_GW, H, O and Si_GW. VASP's warning from BRMIX comes once, as a charged cell's run starts from neutral atoms' densities, and is harmless there. Where mixing didn't settle, a run went on by direct minimisation, and any error from FEXCP is that first try's.", "known_errors": "Against measurements, this study's HSE06 values (r²SCAN's at metals) were off on average by 0.32 eV (28.4%) in 55 shifts of atoms at interfaces or defects (with the right sign in 50 of the 51 of 0.3 eV or more), 0.33 eV (12.1%) in 16 shifts between layers (with the right sign in 16 of the 16 of 0.3 eV or more) and 0.42 eV (42% of a typical shift of 1 eV) in 38 lines counted from another element's or from a metal's Fermi level. Our marks are 25% with nine right signs in ten for each of the first two groups, and 0.5 eV for the third. By those, the first misses. Without GeO₂'s values, whose miss led us to change Ge's PAW file, the first group was 0.29 eV (26.6%) off, and the first misses. 49 more measured values have no calculated one. A measured peak's assignment to a bonding is itself often inferred, and some were measured on another shell, as Ga's and Ge's 3d. Of the shifts in the first two groups, Si's 36 were 0.20 eV (10.8%) off; O's 12 were 0.50 eV (32.1%) off. As a test of the frozen core, HSE06's shifts between gas molecules were set against all-electron ΔSCF in PySCF: Si 2p was, on average over 5 shifts, 0.26 eV (12%) too large; O 1s was, on average over 15 shifts, 0.02 eV (1%) off. In r²SCAN, a cell of twice the area moved six shifts in three clean stacks by up to 0.04 eV (4% of a shift of 1 eV), and a 4 × 4 mesh of k-points by up to 0.01. A shift between two layers includes this model's interface dipole. Its error can only be judged from the band offsets, which have the functional's own error too. Over this study's defects the size checks average 0.02, 0.03 and 0.07 eV at charges 0, ±1 and ±2 (about 9, 3 and 6% of the initial-state changes), though far-reaching forms have none. At ±3 and ±4, where few have one, the correction for the defect's images averages 0.4 eV (25%). No higher charge has one, so those are the least sure. ", "conventions": "A shift is positive where the binding energy is higher, and counts from a layer's mean line in the clean stack: Si 2p from that of the Si₀.₇₅Ge₀.₂₅ and O 1s from that of the amorphous SiO₂. A mean line is that of the layer's regular inner atoms, with their mean initial state and the mean screening of up to three of them. A shift's initial-state part is that of the core's Kohn–Sham level in the ground state, and its final-state part is the rest, which comes from how the hole is screened. Each binding energy is calculated as a difference from the same line in a gas, and put on an absolute scale by the measured Si 2p at 107.3 eV in SiH₄ (as given in Ozaki, arXiv:1607.05544, 2016) and O 1s at 539.9 eV in H₂O (as given in Huang, J. Chem. Theory Comput., 20, 7990, 2024). A shift uses no measured value. The valence edge of Si₀.₇₅Ge₀.₂₅ is its bulk's, at the layer's middle in the clean stack, in each functional's own bands, and a crystal's includes spin–orbit coupling. Its distance from this cell's last filled level is our DFT code's, with r²SCAN's for PBEsol. A measurement from the Fermi level is higher by that level's height over the edge. An IAO charge is an atom's charge in our DFT code's intrinsic atomic orbitals, in HSE06, without the hole. Atoms keep their numbers in the clean stack. A depth counts from the plane that divides two layers, which an interface's own atoms can lie on either side of. Both interfaces are strained Si₀.₇₅Ge₀.₂₅(110) under SiO₂. Added atoms follow the last. A change is an atom's binding energy with the defect, less its own in the clean stack. Places in Å count from the defect's centre, with z across the layers. A size check is what a cell of twice the area, relaxed again, would add to a line's initial-state part, going by the potential at that atom in our DFT code's HSE06. The values don't include it.", "mean_lines_of_the_clean_stack": [{"line": "Si 2p", "layer": "Si₀.₇₅Ge₀.₂₅", "inner_atoms": 54, "of_which_a_hole_counts_in_the_mean": 1, "shift_eV": "the zero", "Si 2p binding energy from the valence edge of Si₀.₇₅Ge₀.₂₅, eV": {"HSE06": 99.41, "r²SCAN": 99.53, "PBEsol": 99.83}, "standard_deviation_of_their_initial_state_shifts_in_PBEsol_eV": 0.06, "slope_of_the_layer's_initial_state_shifts_along_z_in_PBEsol_eV_per_nm": 0.01, "part of the line that is screening by the other layers, in the continuum model, eV": 0.02}, {"line": "Si 2p", "layer": "amorphous SiO₂", "inner_atoms": 17, "of_which_a_hole_counts_in_the_mean": 3, "shift_eV": {"HSE06": 3.91, "r²SCAN": 4.02, "PBEsol": 3.64}, "Si 2p binding energy from the valence edge of Si₀.₇₅Ge₀.₂₅, eV": {"HSE06": 103.31, "r²SCAN": 103.55, "PBEsol": 103.47}, "standard_deviation_of_their_initial_state_shifts_in_PBEsol_eV": 0.13, "slope_of_the_layer's_initial_state_shifts_along_z_in_PBEsol_eV_per_nm": 0.03, "part of the line that is screening by the other layers, in the continuum model, eV": -0.26}, {"line": "O 1s", "layer": "amorphous SiO₂", "inner_atoms": 34, "of_which_a_hole_counts_in_the_mean": 3, "shift_eV": "the zero", "O 1s binding energy from the valence edge of Si₀.₇₅Ge₀.₂₅, eV": {"HSE06": 532.33, "r²SCAN": 532.63, "PBEsol": 532.78}, "standard_deviation_of_their_initial_state_shifts_in_PBEsol_eV": 0.12, "slope_of_the_layer's_initial_state_shifts_along_z_in_PBEsol_eV_per_nm": 0.03, "part of the line that is screening by the other layers, in the continuum model, eV": -0.22}], "the_same_atoms_in_the_clean_stack": [{"atom": "Si134", "place": "4.3 Å into the amorphous SiO₂ from interface 2", "bonds_angstrom": {"O181": 1.596, "O187": 1.606, "O178": 1.614, "O225": 1.622}, "iao_charge": 1.84, "Si 2p shift, eV": {"HSE06": 3.94, "r²SCAN": 4.05, "PBEsol": 3.66}, "parts_of_PBEsol's_shift_eV": {"initial_state": 1.35, "final_state": 2.31}}, {"atom": "Si148", "place": "2.4 Å into the amorphous SiO₂ from interface 2", "bonds_angstrom": {"O181": 1.598, "O213": 1.609, "O195": 1.615, "O221": 1.616}, "iao_charge": 1.83, "Si 2p shift, eV": {"HSE06": 3.63, "r²SCAN": 3.73, "PBEsol": 3.33}, "parts_of_PBEsol's_shift_eV": {"initial_state": 1.28, "final_state": 2.05}}, {"atom": "O214", "place": "4.9 Å into the amorphous SiO₂ from interface 2", "bonds_angstrom": {"Si133": 1.615, "Si149": 1.616}, "bond_angles_degrees": [158], "iao_charge": -0.93, "O 1s shift, eV": {"HSE06": -0.08, "r²SCAN": -0.07, "PBEsol": -0.09}, "parts_of_PBEsol's_shift_eV": {"initial_state": 0.01, "final_state": -0.1}}], "with_the_defect": [{"charge": "0", "net_spin_moment_mu_B": 0, "Fermi levels at which our DFT code's HSE06 has it lowest of the charges that stayed at the defect, in eV over the valence edge of Si₀.₇₅Ge₀.₂₅ where that layer comes nearest, in a gap of 0.9 eV": [0.0, 0.9], "place": "3.4 Å into the amorphous SiO₂ from interface 2", "new_bonds_angstrom": {"Si134–Si148": 2.41}, "atoms_with_a_hole": [{"atom": "Si134", "which": "1.2 Å from the defect's centre", "place": "4.0 Å into the amorphous SiO₂ from interface 2", "bonds_angstrom": {"O187": 1.622, "O178": 1.628, "O225": 1.641, "Si148": 2.413}, "iao_charge": 1.39, "Si 2p shift, eV": {"HSE06": 3.31, "r²SCAN": 3.36, "PBEsol": 3.06}, "parts_of_PBEsol's_shift_eV": {"initial_state": 1.24, "final_state": 1.82}, "change_eV": {"HSE06": -0.63, "r²SCAN": -0.69, "PBEsol": -0.6}, "parts_of_PBEsol's_change_eV": {"initial_state": -0.11, "final_state": -0.49}, "size_check_eV": -0.03}, {"atom": "Si148", "which": "1.3 Å from the defect's centre", "place": "2.6 Å into the amorphous SiO₂ from interface 2", "bonds_angstrom": {"O213": 1.621, "O195": 1.633, "O221": 1.636, "Si134": 2.413}, "iao_charge": 1.38, "Si 2p shift, eV": {"HSE06": 3.09, "r²SCAN": 3.14, "PBEsol": 2.83}, "parts_of_PBEsol's_shift_eV": {"initial_state": 1.18, "final_state": 1.65}, "change_eV": {"HSE06": -0.54, "r²SCAN": -0.59, "PBEsol": -0.5}, "parts_of_PBEsol's_change_eV": {"initial_state": -0.1, "final_state": -0.4}, "size_check_eV": -0.02}, {"atom": "O214", "which": "3.5 Å from the defect's centre", "place": "5.0 Å into the amorphous SiO₂ from interface 2", "bonds_angstrom": {"Si133": 1.613, "Si149": 1.614}, "bond_angles_degrees": [146], "iao_charge": -0.93, "O 1s shift, eV": {"HSE06": -0.19, "r²SCAN": -0.18, "PBEsol": -0.19}, "parts_of_PBEsol's_shift_eV": {"initial_state": -0.08, "final_state": -0.11}, "change_eV": {"HSE06": -0.11, "r²SCAN": -0.12, "PBEsol": -0.1}, "parts_of_PBEsol's_change_eV": {"initial_state": -0.1, "final_state": 0.0}, "size_check_eV": 0.0}], "near_atoms_angstrom": {"Si134": [-0.03, 0.94, -0.69], "Si148": [-0.03, -1.02, 0.72], "O187": [0.13, 2.26, 0.24], "O213": [-1.26, -1.91, 0.15], "O178": [1.18, 0.93, -1.77], "O225": [-1.4, 1.12, -1.57], "O195": [1.31, -1.96, 0.6], "O221": [-0.23, -0.71, 2.31], "Si149": [-2.34, -2.31, -0.99], "Si133": [-2.97, 0.65, -1.6], "O214": [-2.92, -0.96, -1.67], "Si131": [2.78, 0.84, -2.08], "Si146": [-0.52, 3.37, 1.2], "O230": [3.31, -0.62, -1.61], "Si151": [1.75, -3.4, 0.0], "O168": [-3.66, 1.24, -0.27], "Si1": [0.49, -0.75, 3.82]}, "PBEsol's initial-state changes of the near atoms' lines, with no hole, eV": {"Si134 2p": -0.11, "Si148 2p": -0.1, "O187 1s": 0.13, "O213 1s": 0.09, "O178 1s": 0.02, "O225 1s": 0.01, "O195 1s": 0.08, "O221 1s": 0.06, "Si149 2p": -0.04, "Si133 2p": -0.04, "O214 1s": -0.1, "Si131 2p": 0.04, "Si146 2p": 0.07, "O230 1s": -0.03, "Si151 2p": 0.07, "O168 1s": -0.02, "Si1 2p": 0.07}}], "agreement_of_the_functionals_on_the_changes": {"margin": 0.1, "all methods": {"on_each_atom's_sign": {"agree": 2, "disagree": 0, "too_close_to_tell": 1}, "on_each_pair's_order": {"agree": 2, "disagree": 0, "too_close_to_tell": 1}}, "r²SCAN against HSE06": {"on_each_atom's_sign": {"agree": 3, "disagree": 0}, "on_each_pair's_order": {"agree": 2, "disagree": 0, "too_close_to_tell": 1}, "mean_difference": -0.04, "mean_absolute_difference_as_percent_of_the_mean_size": 9.4, "mean_absolute_difference_in_changes_between_atoms_as_percent_of_their_mean_size": 9.6}, "PBEsol against HSE06": {"on_each_atom's_sign": {"agree": 2, "disagree": 0, "too_close_to_tell": 1}, "on_each_pair's_order": {"agree": 2, "disagree": 0, "too_close_to_tell": 1}, "mean_difference": 0.0267, "mean_absolute_difference_as_percent_of_the_mean_size": 6.3, "mean_absolute_difference_in_changes_between_atoms_as_percent_of_their_mean_size": 5.8}}, "median minutes for one hole on 32 CPUs, with each functional starting from the last one's orbitals": {"PBEsol": 3.8, "r²SCAN": 4.9, "HSE06": 22.6}, "run_times": ["single points of the ground state in VASP, in PBEsol, then r²SCAN, then HSE06, 2 runs (230 to 231 atoms): 2,427 to 3,242 s each on 32 vCPUs (AMD EPYC).", "single points with a core hole in VASP, in PBEsol, then r²SCAN, then HSE06, 13 runs (230 to 231 atoms): 1,425 to 2,469 s each on 32 vCPUs (AMD EPYC, Intel Xeon)."]}